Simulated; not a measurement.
{"formula": "Ba2Sn2Sb2As", "space_group": "C2/m", "property": "Bader charges", "method": {"name": "r²SCAN+rVV10, with Bader's analysis of the density", "program": "our DFT code", "known_error": "In our tests on over 100 crystals, our DFT code's and VASP's mean charges of an element differed by 0.01 e in the median, and by about 0.3 e at most, in perchlorates, where our DFT code's match a calculation with all the electrons."}, "notes": ["A Bader charge is not an oxidation state: in a salt it's usually smaller, and in an alloy it also counts how the atoms share the space.", "Our own script averages the atoms' charges, and gives any maximum of the density on a bond between two like atoms of a non-metal or metalloid to those atoms.", "Electrons between the atoms, as in an electride, count as an atom's unless the density has a maximum there.", "The values leave out spin–orbit coupling."], "caution": "The crystal's structure or ground state is in some doubt; see the notes after the results.", "values": {"mean_charges_e": {"Ba": 1.31, "Sn": 0.28, "Sb": -0.97, "As": -1.27}, "mean_basin_volumes_Å3": {"Ba": 29.1, "Sn": 28.2, "Sb": 43.1, "As": 34.5}}, "structure": {"cell": {"a": 13.2, "b": 4.241, "c": 9.568, "beta": 118.53}, "sites": [["Ba", "4i", 0.4537, 0, 0.7112], ["Sn", "4i", 0.2303, 0, 0.1198], ["Sb", "4i", 0.1661, 0, 0.647], ["As", "2a", 0, 0, 0]], "relaxed_in": "r²SCAN+rVV10", "starting_structure": "a calculated one from the Alexandria database"}, "ground_state": {"method": "r²SCAN+rVV10", "program": "our DFT code", "energy_above_hull_meV_per_atom": 68, "magnetic_order": "none"}, "notes_on_the_results": {"notes": ["The remaining notes are on the crystal's structure and ground state.", "The crystal's relaxation moved far from the starting structure."]}, "run_times": {"this_property": ["Our DFT code, r²SCAN+rVV10 single point with Bader charges (7 atoms, 432 k-points): 14 s on 16 vCPUs (AMD EPYC)."]}}